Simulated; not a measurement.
{"formula": "RbSmTe2", "space_group": "R-3m", "property": "band gap under pressure", "method": {"name": "r²SCAN+rVV10, from cells of slightly less and more volume with the shape and atoms relaxed, at 0 K", "program": "our DFT code", "known_error": "In our tests of r²SCAN on nine mostly stiff crystals without moments, the gap's dE/d ln V was on average 1.0 eV from the measured one and its dE/dP 7 meV per GPa, though a soft crystal's error per GPa can be many times that; none of those tests used our PAW files with 4f in the core."}, "notes": ["With 4f held in the core, the band edges are those of the other electrons, and the real crystal may have a 4f level between them.", "The slopes leave out spin–orbit coupling, which can change them.", "The remaining notes are on the crystal's structure and ground state.", "Sm is calculated as trivalent, with its 4f electrons held in the core, so their moment and levels are left out. Its PAW file is pslibrary's, regenerated with an added f projector that was set by agreement with VASP.", "Sm's empty 4f level may really lie below the conduction band, and narrow the gap.", "The gap in r²SCAN+rVV10 is typically 20 to 30% too narrow, by our tests.", "With spin–orbit coupling a gap in r²SCAN+rVV10 is usually too narrow, so it needn't be nearer the real one than the gap without.", "The ground state's values with spin–orbit coupling are our DFT code's without it, plus the changes that VASP finds in r²SCAN, since our DFT code can't add it with our PAW files that hold 4f electrons in the core."], "caution": "The crystal's structure or ground state is in some doubt; see the notes after the results.", "values": {"gap_slope_with_pressure_meV_per_GPa": -81.4, "gap_slope_with_log_volume_eV": 2.51, "least_direct_gap_slope_with_log_volume_eV": 2.28, "hydrostatic_bulk_modulus_GPa": 30.9}, "structure": {"cell": {"a": 4.555, "c": 25.334}, "sites": [["Rb", "3a", 0, 0, 0], ["Sm", "3b", 0, 0, 0.5], ["Te", "6c", 0, 0, 0.2352]], "relaxed_in": "r²SCAN+rVV10", "starting_structure": "a calculated one from the Materials Project"}, "ground_state": {"method": "r²SCAN+rVV10", "program": "our DFT code", "energy_above_hull_meV_per_atom": 0, "band_gap_eV": 1.53, "band_gap_with_spin_orbit_eV": 1.23, "magnetic_order_without_4f_moments": "none"}, "notes_on_the_results": {"notes": ["With 2% less and more volume (steps of 0.02 in ln V), and the shape and atoms relaxed, the pressure changes by +0.64 and −0.59 GPa, which is a bulk modulus of 30.9 GPa. Each 1% of volume changes a by 0.32% and c by 0.36%.", "The r²SCAN+rVV10 gap changes by −52 meV when squeezed and by +49 meV when stretched, so dE/d ln V is 2.51 eV and dE/dP is −81.4 meV per GPa.", "The least direct gap changes by −47 meV when squeezed and by +44 meV when stretched, so its dE/d ln V is 2.28 eV and its dE/dP is −73.9 meV per GPa.", "The remaining notes are on the crystal's structure and ground state.", "The ground state's band edges weren't searched for again with spin–orbit coupling, so its gap with that may be too wide."]}, "run_times": {"this_property": ["Our DFT code, r²SCAN+rVV10 relaxation in a fixed cell, 5 runs (4 atoms, 256 k-points): from 9 s (1 step) to 18 s (3 steps) on 4 vCPUs (AMD EPYC), summing to 62 s.", "Our DFT code, r²SCAN+rVV10 single point with band energies, 3 runs (4 atoms, 64 k-points, bands at 39 k-points): 9 s each on 4 vCPUs (AMD EPYC), summing to 27 s.", "Together these used 5.9 vCPU-minutes."]}}